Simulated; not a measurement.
{"formula": "HgCd7Te8", "space_group": "F-43m", "property": "point defect", "of": {"defect": "La on Hg's site"}, "method": {"name": "HSE06 supercell at one k-point, with the atoms relaxed from where r²SCAN+rVV10 left them after a search in PBEsol, and corrected for its size, with r²SCAN+rVV10's changes of energy in a larger supercell of 128 atoms", "program": "VASP 6.6.1, with our DFT code for the band gap and the permittivities, and pydefect 0.10.1 for the correction", "known_error": "Twenty donors' levels were 0.13 eV from measured ones on average, but the eight deeper than 0.1 eV were 0.3 off and the worst 1.2; those tests had no larger supercell and no relaxation in the hybrid."}, "notes": ["Charges from +1 to −1 were calculated, in a supercell of 64 atoms whose images lie 13.0 Å apart. There, at one mean-value k-point, away from Γ, VASP relaxed ten defect structures with PBEsol, and then, with r²SCAN+rVV10, the best at each charge that the defect held. A relaxation stops, often at its first step in the second functional, once it is predicted to gain under 4 meV more in the first or 8 meV in the second, and that gain is counted. One that runs out of steps may have up to 50 meV left. The size correction (after Kumagai and Oba) uses a static permittivity of 11.7.", "Only the nearest neighbours are listed, so longer bonds may be left out.", "A shallow level's depth isn't the hybrid's own, since the model takes its mass and permittivity from the study in r²SCAN.", "The remaining notes are on the crystal's structure and ground state.", "Without spin–orbit coupling, a narrow gap in r²SCAN+rVV10 of a compound of Sb, Te, Hg or Tl can be too wide as well as too narrow.", "With spin–orbit coupling a gap in r²SCAN+rVV10 is usually too narrow, so it needn't be nearer the real one than the gap without."], "caution": "Some of these results are doubtful; see the notes after them.", "values": {"host_band_gap_eV": 1.28, "stable_charges": [1, 0], "transition_levels": [{"charges": "+1/0", "above_valence_band_eV": 1.28, "below_conduction_band_eV": 0.0, "kind": "shallow donor"}]}, "structure": {"cell": {"a": 13.037}, "sites": [["Hg", "4a", 0, 0, 0], ["Cd", "4b", 0.5, 0.5, 0.5], ["Cd", "24g", 0.0003, 0.25, 0.25], ["Te", "16e", 0.375, 0.375, 0.375], ["Te", "16e", 0.8747, 0.8747, 0.8747]], "relaxed_in": "r²SCAN+rVV10", "starting_structure": "an ordered model of a disordered alloy, made by putting other elements into a structure from the Materials Project or the Crystallography Open Database and relaxing it with the learned potential PET-OMat"}, "ground_state": {"method": "r²SCAN+rVV10", "program": "our DFT code", "energy_above_hull_meV_per_atom": 2, "magnetic_order": "none"}, "notes_on_the_results": {"notes": ["VASP then relaxed the perfect cell and two of the defect's structures in HSE06, on the same lattice but without dispersion forces. The perfect cell's atoms moved by up to 0.01 Å, which gained 0.01 eV, and the defect's structures were given the same moves beforehand. The valence-band top is the perfect cell's highest level, moved by r²SCAN's step from its k-point to the true top, and the gap of 1.3 eV is HSE06's by our DFT code. These values leave out spin–orbit coupling, which narrows the ground state's gap by 0.25 eV.", "With r²SCAN+rVV10, VASP also relaxed the states that are stable or nearly so in a larger supercell, of 128 atoms whose images lie 18.4 Å apart, and corrected them likewise. That changed their energies by −0.02 eV at +1. HSE06 wasn't run in that cell, and its energies at those charges are given the same changes.", "As the Fermi level rises through the gap, the defect's charge goes from +1 to 0. (+1/0) is shallow: no deeper state of its electron was found, and a hydrogen-like model with a calculated band mass of 0.097 free-electron masses binds it by under 0.01 eV. No negative state was found to be stable in the gap.", "Counting from the valence-band top, the study from r²SCAN+rVV10's energies, in the same gap, has (+1/0) shallow, under 0.01 eV from the conduction-band bottom by a hydrogen-like model.", "At a charge of +1, it has 4 Te at 3.07 Å, where Hg had 4 Te at 2.82 Å.", "In HSE06 some of the charge is in a band at a charge of 0, so that state is left out.", "The defect's own relaxation in HSE06 gained 0.01 eV at +1.", "Where La has a partly filled d or f shell, its levels are less sure, since its starting structures and spins come from semilocal functionals, and a hybrid too can misplace such a shell. At a charge of −1 the extra electrons spread widely from each of the search's usual starting structures that settled in PBEsol, whose conduction band lies too low. So four distorted starting structures were relaxed again at a k-point where that band lies 0.61 eV higher. None gave a settled structure with those electrons localised in the gap. A DX centre isn't ruled out.", "These further numbers aren't settled. A state at a charge of 0 isn't counted, since some of the charge is in a band. If it is counted, then by HSE06's own states, at +1 and 0, (+1/0) lies 0.70 eV inside the conduction band. The energy of so spread an electron depends on the cell. At its one k-point, the perfect crystal's lowest empty level lies 0.77 eV above the conduction-band bottom, and the electron gains up to 0.06 eV by exchange with itself.", "The remaining notes are on the crystal's structure and ground state.", "The ground state's band edges weren't searched for again with spin–orbit coupling, so its gap with that may be too wide."]}, "run_times": {"this_property": ["Our DFT code, r²SCAN single point, 2 runs (16 atoms): 5 s (16 k-points) and 16 s (4×4×4 k-mesh) on 4 vCPUs (AMD EPYC).", "Our DFT code, r²SCAN single point with band energies (16 atoms, 4×4×4 k-mesh, bands at 20 k-points): 15 s on 16 vCPUs (AMD EPYC).", "Our DFT code, r²SCAN single point with band energies, 2 runs (16 atoms, 4×4×4 k-mesh): 23 s (bands at 2 k-points) and 26 s (bands at 4 k-points) on 4 vCPUs (AMD EPYC).", "Our DFT code, HSE06 single point with band energies (16 atoms, 3×3×3 k-mesh, bands at 1 k-point): 93 s on 16 vCPUs (AMD EPYC).", "Our DFT code, r²SCAN DFPT Γ-point phonons, permittivity and Born charges with their ground state (16 atoms, 4×4×4 k-mesh, further k-points of its own for the field's response): 3.0 min on 16 vCPUs (AMD EPYC).", "pydefect, finite-size charge corrections, 12 runs: 2 to 3 s each on 4 vCPUs, summing to 30 s.", "Its runs, timed or not, include those on the perfect crystal, and the semilocal search for the defect's structures."]}}